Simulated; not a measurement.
{"formula": "SmTe", "space_group": "Fm-3m", "property": "relaxed structure and ground state", "method": {"name": "LDA", "program": "dft", "in_general": "The crystal is relaxed with density functional theory in a plane-wave PAW code, using LDA, the local density approximation, with spin. DFT starts from a learned potential's guess (PET-MAD or PET-OMat) where that lies near the starting structure, and from the starting structure too where the guess goes far. A few collinear magnetic orders are tried wherever a moment survives, and the relaxation keeps the starting symmetry unless such an order lowers it. All this is at 0 K, for perfectly ordered crystals, without zero-point energy, spin–orbit coupling, a Hubbard U or long-range dispersion forces.", "caveats": ["The formation energy may be measured from another state of elemental Sm than the real one, which is trivalent (Temmerman et al., arXiv:cond-mat/0610263). With 4f in the valence, our tests mostly made that metal partly or wholly divalent.", "Sm's 4f electrons are in the valence, without spin–orbit coupling or multiplets, so its moment is a spin moment alone. The real Sm²⁺ ion has no moment in its ground state, since its orbital moment cancels its spin. So the magnetic order here isn't real, though in our tests with r²SCAN+U it moved the gap by 0.5 eV.", "The ground state's runs didn't search the filling of the open d or f shell, so a state of lower energy, perhaps with a gap, may have been missed.", "Its PAW files were made for PBE, and in tests two programs' LDA formation energies typically differed by 0.01 eV per atom, and by 0.02 in oxides.", "Its ground states have the 4f electrons of Sm in the valence, without multiplets, so a moment is a spin moment alone. The real Sm²⁺ ion has no moment in its ground state, since its orbital moment cancels its spin. So the magnetic order here isn't real, though in our tests with r²SCAN+U it moved the gap by 0.5 eV."]}, "notes": ["Sm's 4f electrons are in the valence, without spin–orbit coupling or multiplets, so its moment is a spin moment alone. The real Sm²⁺ ion has no moment in its ground state, since its orbital moment cancels its spin. So the magnetic order here isn't real, though in our tests with r²SCAN+U it moved the gap by 0.5 eV.", "The formation energy may be measured from another state of elemental Sm than the real one, which is trivalent (Temmerman et al., arXiv:cond-mat/0610263). With 4f in the valence, our tests mostly made that metal partly or wholly divalent."], "values": {"volume_Å3_per_atom": 30.8, "density_g_per_cm3": 7.49, "formation_energy_eV_per_atom": -1.685, "band_gap_eV": 0.0, "magnetic_order": "ferromagnetic", "net_spin_moment_μB_per_formula_unit": 5.91, "largest_atomic_spin_moment_μB": 5.71}, "structure": {"cell": {"a": 6.269}, "sites": [["Sm", "4a", 0, 0, 0], ["Te", "4b", 0.5, 0.5, 0.5]], "relaxed_in": "LDA", "starting_structure": "a measured one from the Crystallography Open Database", "before_relaxation": {"space_group": "Fm-3m", "cell": {"a": 6.58}, "sites": [["Sm", "4a", 0, 0, 0], ["Te", "4b", 0.5, 0.5, 0.5]]}}, "measured": ["Measured at an unlisted temperature: a = 6.580 Å (Miller et al., Proceedings of the Conference of Rare Earth Research, 2nd, Colorado, page 233, 1962; COD 1541234). The relaxed volume is 13.5% smaller."], "notes_on_the_results": {"notes": ["Relaxed SmTe: space group Fm-3m, 2 atoms in the primitive cell, 30.80 Å³ per atom, 7.49 g/cm³", "Neighbours: Sm has 6 Te at 3.13 Å [SmTe₆ octahedron]. Te has 6 Sm at 3.13 Å.", "DFT ends in this structure both from the starting structure and from a learned potential's guess.", "Formation energy: −1.685 eV per atom, from rhombohedral Sm (space group R-3m, ferromagnetic in LDA) and trigonal Te (space group P3_121).", "Magnetism: ferromagnetic, with a net moment of 5.91 μB per formula unit (μ₀M = 1.119 T). The pairs that Te bridges at over 140° are Sm–Te–Sm at 6.27 Å (180°). The moments within atomic spheres, whose radii are about 0.4 of each atom's shortest bond and so grow with it, are Sm 5.71, Te −0.05 μB.", "This is the lowest state found from 13 collinear starts. On the structure relaxed from parallel spins, rougher runs with fewer k-points give the states these energies in meV per Sm, by the share of Sm–Sm pairs that are opposed: parallel, 0; 1/4 at 4.43 Å and half at 6.27 Å, +14.6; half at 4.43 Å and all at 6.27 Å, +32; 2/3 at 4.43 Å and none at 6.27 Å, +38. With each relaxed and with the full k-points, the best other state of short period lies 31 meV per Sm higher. An order that turns over less often, as with two layers up and two down, or unevenly, as with one spin in four, lies closer to parallel spins, at +14.2 meV per Sm with the full k-points, but isn't counted as the best other state. The list leaves out further states, from +45 up.", "Band gap (LDA): none, so it is a metal. The density of states at the Fermi level, averaged over about 0.1 eV, is 6.99 per eV per atom. Its spin polarisation is 98%, in favour of the majority spin."]}, "run_times": {"this_calculation": ["The learned potential PET-OMat, first guess at the structure, which DFT may not use (2 atoms): 9 s on 4 vCPUs (AMD EPYC).", "LDA single point, 17 runs (spin-polarised): from 1 s (2 atoms, 6×6×6 k-mesh) to 2.6 min (8 atoms, 256 k-points, light settings) on 4 vCPUs (AMD EPYC), summing to 3.6 min.", "LDA single point (8 atoms, 1,024 k-points, spin-polarised): 50 s on 16 vCPUs (AMD EPYC).", "LDA relaxation, 4 runs (2 atoms, spin-polarised): from 5 s (8×8×8 k-mesh, 4 steps) to 17 s (16×16×16 k-mesh, 4 steps) on 4 vCPUs (AMD EPYC), summing to 52 s.", "LDA relaxation, 2 runs (spin-polarised): 27 s (4 atoms, 1,728 k-points, 5 steps) and 2.1 min (8 atoms, 1,024 k-points, 4 steps) on 16 vCPUs.", "LDA single point with band energies (2 atoms, 16×16×16 k-mesh, bands at 132 k-points, spin-polarised): 10 s on 4 vCPUs (AMD EPYC).", "Together these used 74 vCPU-minutes."]}}